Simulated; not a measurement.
{"formula": "Sn2Ge4Te7", "space_group": "R-3m", "property": "relaxed structure and formation energy", "method": {"name": "r²SCAN+rVV10", "program": "dft", "known_error": "On layered crystals in our tests, it missed measured formation enthalpies by 0.08 eV per atom and volumes by 1.9% on average. Its competing phases and elements may have used any of our builds. Put on one zero, their energies agreed within 0.13 meV per atom in nine of ten, but about one magnetic run in fifty ended in another state."}, "notes": ["The values with spin–orbit coupling rest on a further run, with no atom moved. All the others leave it out.", "The hull is built from a list of measured and predicted phases of these elements, in the same method. Most of those were relaxed by a learned potential and then loosely by DFT, which in a few left the potential's cell as it was.", "The states at the Fermi level are averaged over about 0.1 eV.", "A label such as Ge1 counts that element's sites, in the structure's order.", "The formation energy is relative to grey Sn, diamond Ge and trigonal Te.", "Our list of phases has no other structure of this formula, so none was compared."], "structure": {"cell": {"a": 4.166, "c": 74.665}, "sites": [["Sn", "6c", 0, 0, 0.3068], ["Ge", "6c", 0, 0, 0.0781], ["Ge", "6c", 0, 0, 0.4608], ["Te", "3a", 0, 0, 0], ["Te", "6c", 0, 0, 0.1466], ["Te", "6c", 0, 0, 0.2354], ["Te", "6c", 0, 0, 0.3836]], "relaxed_in": "r²SCAN+rVV10", "before_relaxation": {"source": "a calculated one, made by putting other elements into a structure from the Materials Project or the Crystallography Open Database and relaxing it with the learned potential PET-OMat", "space_group": "R-3m", "cell": {"a": 4.268, "c": 73.264}, "sites": [["Sn", "6c", 0, 0, 0.3062], ["Ge", "6c", 0, 0, 0.0791], ["Ge", "6c", 0, 0, 0.462], ["Te", "3a", 0, 0, 0], ["Te", "6c", 0, 0, 0.1483], ["Te", "6c", 0, 0, 0.2341], ["Te", "6c", 0, 0, 0.3851]]}}, "values": {"formation_energy_eV_per_atom": -0.11, "energy_above_hull_meV_per_atom": 27, "cohesive_energy_eV_per_atom": 3.24, "band_gap_eV": 0.0, "states_at_fermi_level_per_eV_per_atom": 0.4, "unenhanced_sommerfeld_coefficient_mJ_per_K2_per_mol_of_atoms": 0.94, "density_g_per_cm3": 6.31, "volume_Å3_per_atom": 28.78, "magnetic_order": "none", "formation_energy_with_spin_orbit_eV_per_atom": -0.106, "band_gap_with_spin_orbit_eV": 0.0, "states_at_fermi_level_with_spin_orbit_per_eV_per_atom": 0.37, "dimensions_of_bonding": 2, "is_polar": false, "nearest_neighbours_Å": {"Ge–Te": 2.79, "Sn–Te": 2.99}, "neighbours": {"Sn": "6 Te (3 at 2.99 and 3 at 3.12 Å) [SnTe₆ octahedron, angles 84 to 94°]", "Ge1": "6 Te (3 at 2.82 and 3 at 3.18 Å)", "Ge2": "6 Te (3 at 2.79 and 3 at 3.26 Å)", "Te1": "6 Sn at 3.12 Å", "Te2": "3 Ge at 2.79 Å", "Te3": "6 Ge (3 at 2.82 and 3 at 3.26 Å)", "Te4": "3 Sn at 2.99 Å and 3 Ge at 3.18 Å"}, "lowest_mixture_of_other_formulas": [{"formula": "GeTe", "space_group": "R-3m", "share_of_atoms": 0.462, "formation_energy_eV_per_atom": -0.069, "structure_is_from": "Alexandria"}, {"formula": "SnGeTe3", "space_group": "P-31m", "share_of_atoms": 0.385, "formation_energy_eV_per_atom": -0.161, "structure_is_from": "Alexandria"}, {"formula": "SnTe", "space_group": "Fm-3m", "share_of_atoms": 0.154, "formation_energy_eV_per_atom": -0.283, "structure_is_from": "the Materials Project"}], "energy_above_that_mixture_meV_per_atom": 27}, "notes_on_the_results": {"notes": ["DFT reaches this structure both by itself and after a learned potential has taken the relaxation's first steps. No distortion of lower symmetry was looked for, except any that an order of spins or orbitals brings, so the crystal may be unstable against one.", "Through its 6 Te, Sn shares edges with 9 Sn and 3 Ge, and corners with 3 Sn (Sn–Te–Sn 180°) and 3 Ge. Through its 6 Te, Ge1 shares edges with 3 Sn and 9 Ge, and corners with 3 Sn and 3 Ge (Ge–Te–Ge 169°). Through its 6 Te, Ge2 shares edges with 9 Ge, and corners with 3 Ge (Ge–Te–Ge 169°).", "The strongest bonds, judged by their lengths, form layers, and the shortest contact between those is Ge–Te at 3.26 Å.", "No moments survive from a start with parallel spins."]}, "run_times": {"relaxation_and_ground_state": ["The learned potential PET-MAD, first guess at the structure, which DFT may not use (13 atoms): 14 s on 4 vCPUs (AMD EPYC).", "r²SCAN+rVV10 single point, 4 runs (13 atoms): from 7 s (100 k-points, light settings) to 15 s (100 k-points, spin-polarised, light settings) on 4 vCPUs, summing to 42 s.", "r²SCAN+rVV10 relaxation, 3 runs (13 atoms): from 24 s (121 k-points, 7 steps) to 94 s (361 k-points, 7 steps) on 4 vCPUs, summing to 2.4 min.", "r²SCAN+rVV10 single point with band energies (13 atoms, 169 k-points, bands at 83 k-points): 17 s on 16 vCPUs (AMD EPYC).", "r²SCAN+rVV10 single point with density of states (13 atoms, 49 k-points, 392-point k-mesh for the density of states): 18 s on 4 vCPUs (Intel Xeon 6975P-C).", "r²SCAN+rVV10+SOC single point with density of states (13 atoms, 49 k-points, 392-point k-mesh for the density of states): 22 s on 16 vCPUs (AMD EPYC).", "Together these used 25 vCPU-minutes."]}}